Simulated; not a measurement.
{"formula": "BaCaMo2O8", "space_group": "I-4m2", "property": "relaxed structure and formation energy", "method": {"name": "r²SCAN", "program": "dft", "known_error": "On oxides and halides in our tests, it missed measured formation enthalpies by 0.07 eV per atom and volumes by 1% on average. Its competing phases and elements may have used any of our builds. Put on one zero, their energies agreed within 0.13 meV per atom in nine of ten, but about one magnetic run in fifty ended in another state."}, "notes": ["A learned potential took the relaxation's first steps, and DFT finished it. No distortion of lower symmetry was looked for, except any that an order of spins or orbitals brings, so the crystal may be unstable against one.", "The hull is built from a list of measured and predicted phases of these elements, in the same method. Most of those were relaxed by a learned potential and then loosely by DFT, which in a few left the potential's cell as it was.", "In our tests the cohesive energies of 22 transition metals missed by 0.4 eV per atom on average, and a compound carries its elements' errors in proportion.", "A label such as Mo1 counts that element's sites, in the structure's order.", "The formation energy is relative to bcc Ba, fcc Ca, bcc Mo and O₂ molecules.", "Our list of phases has no other structure of this formula, so none was compared.", "In a wide-gap oxide of Ti, V, Nb, Ta, Mo or W, the gap in r²SCAN is typically 0 to 15% below the measured edge of absorption, by our tests."], "values": {"formation_energy_eV_per_atom": -2.674, "energy_above_hull_meV_per_atom": 84, "cohesive_energy_eV_per_atom": 5.85, "band_gap_eV": 4.26, "gap_is_direct": false, "least_direct_gap_eV": 4.32, "density_g_per_cm3": 4.02, "volume_Å3_per_atom": 17.12, "magnetic_order": "none", "dimensions_of_bonding": 3, "is_polar": false, "nearest_neighbours_Å": {"Mo–O": 1.76, "Ca–O": 2.53, "Ba–O": 2.58}, "neighbours": {"Ba": "8 O (4 at 2.58 and 4 at 2.78 Å)", "Ca": "8 O (4 at 2.53 and 4 at 2.67 Å) [distorted CaO₈ triangular dodecahedron]", "Mo1": "4 O at 1.77 Å [MoO₄ tetrahedron]", "Mo2": "4 O at 1.76 Å [MoO₄ tetrahedron, angles 100 to 114°]", "O1": "1 Mo at 1.77 Å, 1 Ca at 2.53 Å and 1 Ba at 2.78 Å", "O2": "1 Mo at 1.76 Å, 1 Ba at 2.58 Å and 1 Ca at 2.67 Å"}, "shortest_distances_of_other_pairs_Å": {"Ba–Mo": 3.44, "Ca–Mo": 3.44}, "lowest_mixture_of_other_formulas": [{"formula": "BaMoO4", "space_group": "I4_1/a", "share_of_atoms": 0.5, "formation_energy_eV_per_atom": -2.761, "structure_is_from": "the Materials Project"}, {"formula": "CaMoO4", "space_group": "I4_1/a", "share_of_atoms": 0.5, "formation_energy_eV_per_atom": -2.755, "structure_is_from": "the Materials Project"}], "energy_above_that_mixture_meV_per_atom": 84}, "structure": {"cell": {"a": 7.733, "c": 6.872}, "sites": [["Ba", "2a", 0, 0, 0], ["Ca", "2c", 0, 0.5, 0.25], ["Mo", "2b", 0, 0, 0.5], ["Mo", "2d", 0, 0.5, 0.75], ["O", "8i", 0.1852, 0, 0.6524], ["O", "8i", 0.3255, 0, 0.0848]], "relaxed_in": "r²SCAN", "before_relaxation": {"source": "a calculated one from the Alexandria database", "space_group": "I-4m2", "cell": {"a": 7.854, "c": 6.964}, "sites": [["Ba", "2a", 0, 0, 0], ["Ca", "2c", 0, 0.5, 0.25], ["Mo", "2b", 0, 0, 0.5], ["Mo", "2d", 0, 0.5, 0.75], ["O", "8i", 0.1852, 0, 0.6534], ["O", "8i", 0.3251, 0, 0.0844]]}}, "notes_on_the_results": {"notes": ["Through its 8 O, Ba shares edges with 4 Ca and 2 Mo, and corners with 4 Mo. Through its 8 O, Ca shares edges with 4 Ba and 2 Mo, and corners with 4 Mo. Through its 4 O, Mo1 shares edges with 2 Ba, and corners with 4 Ca. Through its 4 O, Mo2 shares edges with 2 Ca, and corners with 4 Ba.", "No moments survive from a start with parallel spins.", "The band gap is indirect, from the zone-boundary point k = (0.5, 0, 0.5) to Γ. The least direct gap lies at Γ. Here k is in the reciprocal axes of the conventional cell."]}, "run_times": {"relaxation_and_ground_state": ["The learned potential PET-MAD, first guess at the structure, which DFT may not use (12 atoms): 12 s on 4 vCPUs (Intel Xeon).", "r²SCAN single point, 2 runs (12 atoms): 10 s (45 k-points, spin-polarised) and 13 s (192 k-points) on 4 vCPUs (AMD EPYC).", "r²SCAN relaxation (12 atoms, 45 k-points, 4 steps): 11 s on 4 vCPUs (AMD EPYC).", "r²SCAN single point with band energies, 2 runs (12 atoms, 45 k-points): 8 s (bands at 8 k-points) and 14 s (bands at 37 k-points) on 4 vCPUs (AMD EPYC).", "Together these used 4.5 vCPU-minutes."]}}